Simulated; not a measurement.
{"formula": "C5H22B11NSn", "space_group": "P-1", "property": "spin–orbit splittings at the band edges", "method": {"name": "r²SCAN with spin–orbit coupling", "program": "dft", "known_error": "In our tests on 11 semiconductors with no atom heavier than tellurium, r²SCAN's split-off energies were typically 5% under the measured ones (in Carrier and Wei, arXiv:cond-mat/0403409), while its gaps are usually too narrow, and its spin splittings have had only one test against measurement (Sakano et al., arXiv:1205.3005)."}, "notes": ["The bands, and so the gap, were made self-consistent with spin–orbit coupling, with no atom moved.", "The crystal has an inversion, which with time reversal keeps every level twofold, so no band's spins are split.", "Coordinates of k are in the reciprocal axes of the conventional cell.", "The remaining notes are on the crystal's structure and ground state.", "In a crystal of molecules, the gap in r²SCAN+rVV10 was typically 35 to 45% narrower than by G₀W₀ in our tests."], "structure": {"cell": {"a": 7.001, "b": 9.484, "c": 11.275, "alpha": 86.33, "beta": 87.89, "gamma": 70.28}, "sites": [["N", "2i", 0.0985, 0.1189, 0.2039], ["H", "2i", 0.0431, 0.5896, 0.8776], ["H", "2i", 0.0359, 0.8392, 0.0885], ["H", "2i", 0.0977, 0.1115, 0.657], ["H", "2i", 0.0858, 0.3429, -0.0125], ["H", "2i", 0.0922, 0.5739, 0.2631], ["H", "2i", 0.117, 0.8646, 0.6618], ["H", "2i", 0.1188, 0.6904, 0.7273], ["H", "2i", 0.1274, 0.2453, 0.4653], ["H", "2i", 0.2142, 0.4005, 0.0942], ["H", "2i", 0.1786, 0.4044, 0.393], ["H", "2i", 0.19, 0.651, 0.4986], ["H", "2i", 0.2018, 0.9851, 0.465], ["H", "2i", 0.2504, 0.9207, 0.8518], ["H", "2i", 0.2612, 0.7421, 0.9143], ["H", "2i", 0.2475, 0.3478, 0.812], ["H", "2i", 0.3397, 0.2168, 0.3649], ["H", "2i", 0.3334, 0.1224, 0.0972], ["H", "2i", 0.4175, 0.7551, 0.7905], ["H", "2i", 0.4255, 0.5702, 0.0823], ["H", "2i", 0.4354, 0.8886, 0.0508], ["H", "2i", 0.4556, 0.013, 0.7254], ["H", "2i", 0.4746, 0.5552, 0.6719], ["Sn", "2i", 0.4323, 0.2858, 0.5717], ["B", "2i", 0.0779, 0.8394, 0.3166], ["B", "2i", 0.1571, 0.8083, 0.1659], ["B", "2i", 0.1907, 0.654, 0.2693], ["B", "2i", 0.206, 0.9514, 0.24], ["B", "2i", 0.248, 0.7001, 0.4096], ["B", "2i", 0.2565, 0.8954, 0.3905], ["B", "2i", 0.3863, 0.6522, 0.1625], ["B", "2i", 0.3939, 0.838, 0.144], ["B", "2i", 0.4171, 0.3009, 0.7744], ["B", "2i", 0.4485, 0.5767, 0.3086], ["B", "2i", 0.4628, 0.895, 0.2771], ["C", "2i", 0.1018, 0.3453, 0.0836], ["C", "2i", 0.1061, 0.8047, 0.7461], ["C", "2i", 0.1841, 0.1887, 0.1299], ["C", "2i", 0.243, 0.2899, 0.4297], ["C", "2i", 0.2682, 0.8061, 0.8314]], "relaxed_in": "r²SCAN+rVV10", "starting_structure": "a measured one from the Crystallography Open Database"}, "values": {"r²SCAN_gap_without_the_coupling_eV": 3.67, "r²SCAN_gap_with_the_coupling_eV": 3.65, "valence_top_at": "zone-boundary point k = (0, 0.5, 0)", "conduction_bottom_at": "zone-boundary point k = (0, 0.5, 0.5)", "valence_spin_splitting_meV": 0, "valence_spin_splitting_coefficient_α_eV_Å": 0, "conduction_spin_splitting_meV": 0, "conduction_spin_splitting_coefficient_α_eV_Å": 0}, "ground_state": {"method": "r²SCAN+rVV10", "program": "dft", "energy_above_hull_meV_per_atom": 126, "magnetic_order": "none"}, "notes_on_the_results": {"notes": ["Without the coupling, the valence edge at the zone-boundary point k = (0, 0.5, 0) has three levels within 90 meV. With it, the second pair of levels there lies 57 meV lower than the first, and the third 140 meV lower. The closest fit to one threefold level has a split-off energy of 93 meV. That doesn't count as a value, since without the coupling another level lies only 40 meV beyond them, and may be among those pairs.", "Without the coupling, the conduction edge isn't a threefold level that lies clear of the other bands, so it gets no split-off energy.", "The remaining notes are on the crystal's structure and ground state.", "Its volume ends 5% smaller than in the measured structure from which it began. The calculation leaves out thermal and zero-point expansion."]}, "run_times": {"this_property": ["r²SCAN single point, 2 runs (80 atoms): 5 s (12 k-points) and 15 s (72 k-points) on 16 vCPUs (AMD EPYC).", "r²SCAN single point with band energies, 2 runs (80 atoms, 12 k-points): 8 s (bands at 15 k-points) and 16 s (bands at 65 k-points) on 16 vCPUs (AMD EPYC).", "r²SCAN+SOC single point with band energies (80 atoms, 12 k-points, with a search for the band edges over many further k-points): 19 s on 16 vCPUs (AMD EPYC).", "Together these used 17 vCPU-minutes."]}}